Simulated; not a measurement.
{"formula": "KZnBe3F9", "space_group": "P-6c2", "property": "surface energy and band edges", "of": {"face": "(1 0 -1 2)", "terminations": ["F, with half a plane of F at 0.97 Å and F at 1.32 Å beneath it as cut", "half a plane of F, with Be at 1.48 Å beneath it as cut"]}, "method": {"name": "r²SCAN on a slab", "program": "dft"}, "notes": ["The cut isn't flat, but goes round some atoms.", "The cut breaks 12.3 K–F (2.71 to 3.44 Å) and 6.1 Zn–F (2.02 Å) bonds per nm², for the two new faces together.", "The slab's two sides differ, so its energy and stress are their means, and any pair of numbers is in the order of the terminations.", "The slab is bare and stoichiometric. A learned potential (PET-OMat) chose its cut.", "The remaining notes are on the crystal's structure and ground state.", "The gap of a halide in r²SCAN is typically 25 to 35% too narrow, by our tests."], "caution": "Some of these results are doubtful; see the notes after them.", "structure": {"cell": {"a": 6.566, "c": 9.635}, "sites": [["K", "2a", 0, 0, 0], ["Zn", "2c", "1/3", "2/3", 0], ["Be", "6k", 0.4475, 0.0555, 0.25], ["F", "6k", 0.4237, 0.2833, 0.25], ["F", "12l", 0.0822, 0.4094, 0.1182]], "relaxed_in": "r²SCAN", "starting_structure": "a measured one from the Crystallography Open Database", "slab": {"atoms": 140, "thickness_A": 18.4, "surface_cell": {"a": 6.57, "b": 14.91, "gamma": 90.0}}}, "values": {"mean_surface_energy_J_per_m2": null, "ionisation_energy_eV": null, "electron_affinity_eV": null}, "ground_state": {"method": "r²SCAN", "program": "dft", "energy_above_hull_meV_per_atom": 0, "magnetic_order": "none"}, "notes_on_the_results": {"notes": ["As cut, the slab has an electric field inside, from a polar cut or from charge that passes between its sides, and it wasn't relaxed. Another termination of this face needn't have one. Such a field tilts a slab's levels, and makes its energy depend on its thickness. So its figures are unreliable, and none is given as a value."], "on_the_method": {"known_error": "None applies, since it gives no value."}}, "run_times": {"this_property": ["The learned potential PET-OMat, first guess at the structure, which DFT may not use (28 atoms): 14 s on 4 vCPUs (AMD EPYC).", "The learned potential PET-OMat, screening and relaxations of candidate slabs, 7 runs: from 96 s (at most 128 atoms, 1 face) to 8.6 min (at most 128 atoms, 9 faces) on 16 vCPUs, summing to 31 min.", "r²SCAN single point, 21 runs: from 25 s (56 atoms, 24 k-points) to 33 min (168 atoms, 25 k-points, cell with vacuum) on 16 vCPUs, summing to 83 min.", "r²SCAN single point, 5 runs (28 atoms): from 34 s (48 k-points) to 49 s (56 k-points) on 4 vCPUs (Intel Xeon), summing to 3.5 min.", "r²SCAN relaxation in a fixed cell, 5 runs (cell with vacuum): from 60 s (112 atoms, 4 k-points, 6 steps) to 2.7 min (168 atoms, 4 k-points, 8 steps) on 16 vCPUs, summing to 9.1 min.", "r²SCAN single point with band energies, 2 runs (168 atoms, 6 k-points, bands at 12 k-points, cell with vacuum): 4.2 to 6.0 min each on 16 vCPUs (Intel Xeon).", "r²SCAN single point with band energies, 2 runs (28 atoms, bands at 1 k-point): 12 s (18 k-points) and 16 s (48 k-points) on 4 vCPUs (Intel Xeon).", "HSE06 single point with band energies (28 atoms, 18 k-points, bands at 1 k-point): 26 s on 16 vCPUs (Intel Xeon).", "HSE06 single point, 2 runs (112 atoms, 4 k-points, cell with vacuum): 3.6 to 5.3 min each on 16 vCPUs (Intel Xeon).", "Together these used 38 vCPU-hours.", "These runs were for 9 cuts of its faces together."]}}